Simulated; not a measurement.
{"formula": "Ga3AlP4", "space_group": "I-42m", "property": "point defect", "of": {"defect": "Ga on Al's site"}, "method": {"name": "DD-RSH-CAM supercell at one k-point, with the atoms held where r²SCAN left them after a search in PBEsol, and corrected for its size", "program": "VASP 6.6.1, with our DFT code for the band gap and the permittivities, and pydefect 0.10.1 for the correction", "known_error": "This sort of defect wasn't checked systematically, but donors' levels deeper than 0.1 eV were 0.4 eV from measured ones on average, and anion vacancies' 0.2 eV."}, "notes": ["An electron that might trap itself beside it wasn't sought. Only the nearest neighbours are listed, so longer bonds may be left out.", "The remaining notes are on the crystal's structure and ground state.", "The gap in r²SCAN is typically 20 to 30% too narrow, by our tests."], "structure": {"cell": {"a": 5.459, "c": 10.918}, "sites": [["Ga", "2a", 0, 0, 0], ["Ga", "4d", 0, 0.5, 0.25], ["Al", "2b", 0, 0, 0.5], ["P", "8i", 0.2503, 0.2503, 0.375]], "relaxed_in": "r²SCAN", "starting_structure": "a calculated one from the Alexandria database"}, "values": {"host_band_gap_eV": 2.37, "stable_charges": [0], "transition_levels": []}, "ground_state": {"method": "r²SCAN", "program": "our DFT code", "energy_above_hull_meV_per_atom": 3, "magnetic_order": "none"}, "notes_on_the_results": {"notes": ["Charges from +2 to −2 were calculated, in a supercell of 48 atoms whose images lie 10.2 Å apart. There, at one mean-value k-point, away from Γ, VASP relaxed 15 defect structures with PBEsol, and then, with r²SCAN, the best at each charge that the defect held. A relaxation stops, often at its first step in the second functional, once it is predicted to gain under 4 meV more in the first or 8 meV in the second, and that gain is counted. One that runs out of steps may have up to 50 meV left. The size correction (after Kumagai and Oba) uses a static permittivity of 10.9.", "VASP then ran DD-RSH-CAM on one of the defect's structures and on the perfect cell, with the atoms held. Those are the states that were stable in r²SCAN or might become so, and the hybrid hasn't tested any other charge. The valence-band top is the perfect cell's highest level, moved by r²SCAN's step from its k-point to the true top, and the gap of 2.4 eV is DD-RSH-CAM's by our DFT code. DD-RSH-CAM's share of exact exchange falls from 100% at short range to 11% at long range, which is the inverse of the crystal's electronic permittivity, and is half way between at 0.4 Å.", "The defect is neutral at every Fermi level, with no level found in the gap. No positive state was found to be stable in the gap. No negative state was found to be stable in the gap.", "Counting from the valence-band top, the study from r²SCAN's energies, in HSE06's gap of 2.3 eV, has no level in the gap.", "At a charge of 0, it has 4 P at 2.37 Å, where Al had 4 P at 2.37 Å."]}, "run_times": {"this_property": ["Our DFT code, r²SCAN DFPT permittivity and Born charges with their ground state (8 atoms, 5×5×5 k-mesh, further k-points of its own for the field's response): 18 s on 16 vCPUs (Intel Xeon).", "Our DFT code, RPA@r²SCAN dielectric matrix at one q-point with its ground state (8 atoms, 4 k-points, 679 empty bands, 150 eV screening cutoff): 6 s on 16 vCPUs (AMD EPYC).", "Our DFT code, DD-RSH-CAM single point (8 atoms, 75 k-points): 15 s on 16 vCPUs (AMD EPYC).", "Our DFT code, DD-RSH-CAM's screened stand-in single point with band energies (8 atoms, 75 k-points, bands at 3 k-points): 38 s on 16 vCPUs (AMD EPYC).", "Our DFT code, r²SCAN single point (8 atoms, 75 k-points): 3 s on 4 vCPUs (AMD EPYC 9R45).", "Our DFT code, HSE06 single point with band energies (8 atoms, 75 k-points, bands at 3 k-points): 34 s on 16 vCPUs (AMD EPYC).", "Our DFT code, r²SCAN single point with band energies (8 atoms, 147 k-points, bands at 4 k-points): 13 s on 4 vCPUs (Intel Xeon Platinum 8259CL).", "Our DFT code, r²SCAN DFPT Γ-point phonons, permittivity and Born charges with their ground state (8 atoms, 5×5×5 k-mesh, further k-points of its own for the field's response): 97 s on 4 vCPUs (Intel Xeon Platinum 8259CL).", "pydefect, finite-size charge corrections, 13 runs: 2 s each on 4 vCPUs (AMD EPYC), summing to 26 s.", "Its runs, timed or not, include those on the perfect crystal, and the semilocal search for the defect's structures."]}}